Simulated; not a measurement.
{"material": "amorphous Ta₆₃Ge₂₁Si₉W₇ oxide", "family": "optical oxide films and glasses", "design": {"base": "Ta", "second": "W", "second_percent": 7, "third": "Ge", "third_percent": 21, "fourth": "Si", "fourth_percent": 9}, "nominal_atomic_percent": {"Ge": 6.2, "O": 70.46, "Si": 2.66, "Ta": 18.61, "W": 2.07}, "method": "One cell of this glass, which learned potentials quenched from the melt and DFT then relaxed. One cell's values scatter about the glass's. Springs kept the hot anions from pairing. So fast a quench leaves more disorder than a real glass has, and the composition may really crystallise or unmix. VASP then calculated the cells in r²SCAN+rVV10 at one k-point, without spin. A cell counts as relaxed if no force is over 0.15 eV/Å. A learned potential proposes how the ions follow a strain or a field, and directions in which it slides are pinned. That can leave one cell's modulus a fifth too high. The moduli are Voigt's averages, an upper bound. Neighbours are counted within 1.32 times the cation's usual distance to its three nearest anions, and their means are over the cations. The mean bond length averages each kind of bond's median. The formation energy is from the elements' crystals and molecules, whose runs had their own cutoff and k-meshes, with no correction. The electrons' responses are plain r²SCAN's. The spectrum is of independent electrons on a finer mesh, with the empty bands raised by HSE06's shift. Tauc's line is fitted where α is 30,000 to 200,000 per cm, and no gap is given where it ends well below the cells' lowest transitions. The index is at 633 nm, from ε∞ in a finite field, with that spectrum's dispersion.", "check_against_measurements": {"summary": "Against measurements on dense films and bulk glasses of oxides and oxynitrides, this method's mean error, and its root-mean-square error in a change, were: density 1% low and 5% (45 cases); Young's modulus 18% low and 21% (29 cases); index 1% high and 3% (34 cases); dielectric constant κ 3% low and 37% (76 cases); Tauc gap 13% low and 23% (31 cases, and 1 with no value). Over amorphous materials of all sorts, they were 1% high and 2% for 50 bond lengths, and 1% high and 13% for 53 coordination numbers. No formation energy or thermal conductivity was compared.", "properties": {"density": {"bar": "met", "least_change_taken_as_resolved": "12%"}, "Young's modulus": {"bar": "missed, with an error in a change of 21% (23% among films), against a bar of 11% and 64% for predicting no change", "least_change_taken_as_resolved": "26%"}, "refractive index": {"bar": "missed, with an error in a change of 4.1% among films, against a bar of 3.5% and 19% for predicting no change", "least_change_taken_as_resolved": "7%"}, "dielectric constant κ": {"bar": "missed, with an error in a change of 37% (45% among films), against a bar of 15% and 90% for predicting no change", "least_change_taken_as_resolved": "57%"}, "Tauc gap": {"bar": "missed, with an error in a change of 23%, against a bar of 9% and 39% for predicting no change", "least_change_taken_as_resolved": "26%"}, "mean bond length": {"bar": "missed, with an error in a change of 2.7% among films, against a bar of 2% and 22% for predicting no change", "least_change_taken_as_resolved": "4%"}, "mean coordination number": {"bar": "missed, with an error in a change of 13% (15% among films), against a bar of 10% and 69% for predicting no change", "least_change_taken_as_resolved": "17%"}}}, "atoms_in_the_cell": {"Ge": 6, "O": 69, "Si": 3, "Ta": 18, "W": 2}, "density_g_per_cm3": 6.464, "youngs_modulus_gpa": 89.068, "mean_coordination": 5.276, "mean_bond_length_angstrom": 1.899, "formation_energy_ev_per_atom": -2.701, "static_dielectric_constant": 13.833, "refractive_index": 1.977, "tauc_gap_ev": 4.711, "bulk_modulus_gpa": 52.875, "shear_modulus_gpa": 36.526, "electronic_dielectric_constant": 3.762, "hse06_gap_between_levels_at_gamma_ev": 4.238, "failures": [], "structure_from_the_learned_potential": {"cubic_cell_side_angstrom": 11.14, "positions_angstrom": {"Ge": [[7.583, 0.461, 3.866], [0.181, 4.944, 2.299], [10.077, 1.653, 3.408], [6.398, 7.065, 10.99], [8.244, 8.714, 2.358], [2.1, 0.704, 8.256]], "O": [[2.42, 6.276, 5.768], [10.034, 7.776, 10.302], [1.061, 9.149, 4.138], [3.414, 9.219, 10.924], [5.322, 1.649, 6.337], [8.27, 10.228, 1.151], [1.211, 1.79, 1.059], [8.044, 7.358, 7.839], [1.765, 2.027, 7.162], [4.466, 5.276, 7.704], [9.446, 10.562, 9.927], [10.654, 0.685, 6.552], [0.049, 10.024, 0.321], [10.16, 4.739, 10.341], [8.391, 1.643, 2.771], [2.281, 10.758, 2.398], [3.425, 2.058, 4.01], [10.285, 6.184, 1.652], [3.784, 1.875, 1.25], [9.652, 1.775, 0.184], [8.817, 5.592, 5.893], [2.976, 6.584, 10.763], [0.795, 10.998, 9.001], [6.131, 2.959, 0.274], [9.687, 2.775, 4.997], [4.547, 7.136, 4.184], [10.363, 9.046, 7.629], [1.58, 8.144, 1.368], [0.658, 2.899, 9.632], [9.426, 0.119, 4.401], [7.196, 9.934, 3.317], [1.218, 5.581, 3.498], [5.142, 0.028, 0.109], [9.015, 8.753, 5.564], [1.355, 8.333, 9.754], [5.974, 1.201, 3.667], [5.611, 5.91, 0.987], [5.34, 6.534, 9.541], [0.915, 4.178, 5.626], [10.501, 3.332, 2.335], [7.117, 7.587, 3.267], [8.174, 10.751, 7.819], [7.413, 4.531, 7.832], [3.234, 1.183, 9.49], [10.656, 0.231, 2.223], [4.839, 9.15, 1.966], [7.419, 0.115, 5.651], [10.355, 3.484, 7.364], [10.531, 6.219, 8.036], [5.564, 10.293, 7.805], [8.002, 2.177, 7.309], [6.147, 6.536, 6.239], [11.071, 6.766, 5.479], [9.949, 8.706, 2.608], [2.741, 10.64, 7.147], [4.0, 3.744, 10.159], [4.023, 7.892, 7.038], [8.109, 4.676, 1.393], [7.948, 7.539, 0.936], [7.645, 6.099, 10.131], [4.932, 9.775, 4.956], [6.021, 8.749, 10.839], [5.954, 1.545, 9.16], [1.868, 5.091, 8.651], [1.115, 4.493, 0.875], [5.734, 3.79, 2.956], [4.408, 4.353, 5.157], [0.697, 1.741, 4.08], [6.965, 3.443, 5.148]], "Si": [[1.083, 5.708, 5.117], [2.298, 8.043, 11.051], [4.844, 9.622, 0.384]], "Ta": [[9.319, 6.374, 0.039], [0.037, 4.602, 8.654], [0.331, 2.361, 5.957], [0.097, 2.985, 0.237], [4.29, 6.054, 5.829], [6.637, 6.159, 8.01], [8.393, 3.722, 6.223], [5.541, 8.579, 3.59], [6.703, 0.851, 7.539], [4.26, 9.648, 6.718], [2.481, 1.407, 2.474], [10.97, 9.406, 9.385], [9.24, 10.533, 6.28], [4.672, 1.767, 10.563], [9.575, 7.218, 6.569], [3.599, 5.353, 9.419], [0.625, 9.453, 2.487], [5.174, 2.566, 4.687]], "W": [[9.686, 11.104, 0.516], [6.41, 4.293, 1.424]]}}, "structure_relaxed_by_dft": {"cubic_cell_side_angstrom": 11.047, "positions_angstrom": {"Ge": [[7.445, 0.457, 3.805], [0.178, 4.803, 2.282], [9.928, 1.727, 3.31], [6.438, 7.045, 10.923], [8.19, 8.621, 2.345], [2.062, 0.747, 8.222]], "O": [[2.391, 6.333, 5.647], [10.01, 7.667, 10.155], [1.062, 9.187, 4.159], [3.419, 9.215, 10.834], [5.196, 1.587, 6.312], [8.174, 10.164, 1.166], [1.18, 1.718, 0.901], [8.005, 7.338, 7.775], [1.798, 2.04, 7.055], [4.553, 5.214, 7.67], [9.285, 10.365, 9.836], [10.607, 0.663, 6.458], [0.047, 9.956, 0.298], [10.205, 4.716, 10.107], [8.229, 1.658, 2.696], [2.278, 10.718, 2.363], [3.319, 2.071, 3.995], [10.302, 6.123, 1.632], [3.718, 1.978, 1.267], [9.583, 1.768, 0.039], [8.726, 5.536, 5.835], [2.993, 6.575, 10.736], [0.701, 10.988, 8.923], [6.148, 2.94, 0.285], [9.639, 2.853, 4.876], [4.516, 6.935, 4.092], [10.302, 8.976, 7.475], [1.592, 8.118, 1.39], [0.792, 2.917, 9.4], [9.289, 0.204, 4.361], [7.12, 9.805, 3.309], [1.137, 5.043, 3.68], [5.142, 0.091, 0.236], [8.85, 8.68, 5.444], [1.387, 8.314, 9.661], [5.822, 1.15, 3.605], [5.605, 5.859, 0.972], [5.348, 6.568, 9.476], [0.819, 4.357, 6.168], [10.343, 3.24, 2.187], [7.09, 7.451, 3.23], [8.102, 10.609, 7.746], [7.376, 4.479, 7.793], [3.192, 1.186, 9.472], [10.548, 0.262, 2.189], [4.781, 9.034, 1.983], [7.282, 0.056, 5.596], [10.135, 3.247, 7.329], [10.503, 6.185, 7.876], [5.492, 10.128, 7.79], [7.879, 2.094, 7.21], [6.091, 6.586, 6.175], [10.93, 6.776, 5.273], [9.893, 8.64, 2.619], [2.674, 10.543, 7.144], [4.001, 3.741, 10.126], [3.908, 7.747, 7.112], [8.119, 4.664, 1.404], [7.971, 7.471, 0.903], [7.627, 6.014, 10.028], [4.858, 9.587, 4.97], [6.032, 8.731, 10.786], [5.898, 1.515, 9.107], [1.967, 5.165, 8.555], [1.178, 4.385, 0.895], [5.668, 3.782, 2.968], [4.302, 4.279, 5.197], [0.679, 1.818, 4.003], [6.878, 3.347, 5.11]], "Si": [[1.028, 5.661, 5.183], [2.311, 8.036, 10.981], [4.841, 9.58, 0.43]], "Ta": [[9.337, 6.237, 11.029], [0.191, 4.539, 8.28], [0.286, 2.289, 5.916], [0.129, 2.973, 0.069], [4.245, 6.008, 5.817], [6.594, 6.119, 7.948], [8.301, 3.667, 6.194], [5.497, 8.424, 3.587], [6.572, 0.783, 7.491], [4.16, 9.495, 6.722], [2.368, 1.465, 2.441], [10.871, 9.321, 9.275], [9.118, 10.42, 6.187], [4.633, 1.795, 10.542], [9.479, 7.18, 6.47], [3.647, 5.371, 9.392], [0.629, 9.431, 2.49], [5.069, 2.527, 4.661]], "W": [[9.58, 11.023, 0.473], [6.414, 4.265, 1.452]]}}, "run_times": ["melt and quench on the learned potential PET-MAD-S 1.6 (with VASP's single points, to correct its pressure), 6 runs (98 to 102 atoms): 7,966 to 12,409 s each on 4 vCPUs (AMD EPYC).", "r²SCAN+rVV10 relaxation in VASP, 6 runs (98 to 102 atoms): 1,516 to 6,147 s each on 16 vCPUs (AMD EPYC).", "r²SCAN response to a field in VASP, 4 runs (98 to 102 atoms): 1,502 to 3,665 s each on 16 vCPUs (AMD EPYC, Intel Xeon).", "r²SCAN+rVV10 force constants in VASP, 4 runs (98 to 102 atoms): 951 to 1,950 s each on 16 vCPUs (AMD EPYC).", "r²SCAN+rVV10 elastic constants in VASP, 6 runs (98 to 102 atoms): 2,055 to 3,442 s each on 16 vCPUs (AMD EPYC).", "HSE06 levels in VASP, 4 runs (98 to 102 atoms): 296 to 512 s each on 16 vCPUs (AMD EPYC).", "r²SCAN optical spectrum in VASP, 4 runs (98 to 102 atoms): 635 to 1,153 s each on 16 vCPUs (AMD EPYC)."]}